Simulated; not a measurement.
{"formula": "Ba4Mn3HfO12", "space_group": "R-3m", "property": "band gap", "method": {"name": "HSE06, without phonons or spin–orbit coupling, but for the values that name the coupling", "program": "dft", "known_error": "In our tests on 44 magnetic insulators of 3d metals, HSE06 missed the measured gap, mostly an edge of absorption, by 0.7 eV on average, and was usually too wide."}, "notes": ["Whether the gap is direct is judged in the zone of the magnetic cell, which is twice as large as the crystal's primitive cell and folds its bands.", "Excitations within a partly filled d shell can absorb light far below this gap.", "That is with the moments along c, and is only an estimate, since a magnet's band edges may be other states in the two methods.", "The remaining notes are on the crystal's structure and ground state.", "r²SCAN+U can choose the wrong magnetic order, or give one to a crystal that really has none."], "structure": {"cell": {"a": 5.732, "c": 28.128}, "sites": [["Ba", "6c", 0, 0, 0.2145], ["Ba", "6c", 0, 0, 0.3708], ["Mn", "3a", 0, 0, 0], ["Mn", "6c", 0, 0, 0.0889], ["Hf", "3b", 0, 0, 0.5], ["O", "18h", 0.1466, 0.8534, 0.9568], ["O", "18h", 0.1614, 0.8386, 0.1247]], "relaxed_in": "r²SCAN+U (U = 1.7 eV on Mn)", "starting_structure": "a guess, made by putting other elements into another crystal's structure, and relaxing or resizing it with learned potentials"}, "values": {"band_gap_eV": 3.88, "gap_type": "indirect", "least_direct_gap_eV": 3.92, "band_gap_with_spin_orbit_eV": 3.88, "sizes_of_the_largest_moments_within_atomic_spheres_μB": {"Mn": 2.6}}, "ground_state": {"method": "r²SCAN+U", "program": "dft", "energy_above_hull_meV_per_atom": 0, "band_gap_eV": 2.71, "band_gap_with_spin_orbit_eV": 2.7, "magnetic_order": "antiferromagnetic"}, "notes_on_the_results": {"notes": ["Spin–orbit coupling doesn't change the gap in r²SCAN+U on this structure, and so is taken not to change HSE06's."]}, "run_times": {"this_property": ["HSE06 single point with band energies (40 atoms, 16 k-points, bands at 2 k-points, spin-polarised): 89 s on 32 vCPUs (AMD EPYC)."]}}